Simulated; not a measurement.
{"formula": "Zr3Co2In7", "space_group": "Cmmm", "property": "altermagnetism and spin splitting", "method": {"name": "r²SCAN", "program": "dft", "known_error": "Its classing of a given order agreed with a second analysis for all 137 antiferromagnets in our tests, so it is as sure as the calculated order and structure."}, "notes": ["In the calculated order, spins are opposed in all of the Co–Co pairs at 4.33 Å and in none at 4.40 Å. The real crystal's pattern can be another.", "The remaining notes are on the crystal's structure and ground state.", "r²SCAN puts the magnetic metals Cr, Fe and Co too low in energy beside many of their compounds, so one that has been made can seem unstable, most of all where that element is among its competing phases.", "r²SCAN can give a metal moments that are too large, or that the real one lacks, and can choose the wrong order."], "structure": {"cell": {"a": 4.402, "b": 26.321, "c": 4.326}, "sites": [["Zr", "2a", 0, 0, 0], ["Zr", "4j", 0, 0.2015, 0.5], ["Co", "4i", 0, 0.1417, 0], ["In", "2c", 0.5, 0, 0.5], ["In", "4i", 0, 0.2947, 0], ["In", "4i", 0, 0.41, 0], ["In", "4j", 0, 0.0867, 0.5]], "relaxed_in": "r²SCAN", "starting_structure": "a calculated one from the Alexandria database"}, "values": {"is_altermagnet": false, "largest_spin_moment_within_a_sphere_μB": 0.86}, "ground_state": {"method": "r²SCAN", "program": "dft", "energy_above_hull_meV_per_atom": 122, "magnetic_order": "antiferromagnetic"}, "notes_on_the_results": {"notes": ["It isn't an altermagnet, since a translation takes one spin's atoms to the other's, which makes the two spins' bands the same at every k-point. None of the orders that were searched is one."]}}